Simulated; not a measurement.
{"fragment": "SiClN(CH3)2", "formula": "SiC2H6NCl", "face": "CsCl-type RuSi(110)", "about": "Part of a network of reactions for the thermal atomic layer deposition of RuSi on itself. The slab was cut from the crystal at rev-vdW-DF2's lattice (a = 2.931 Å), and is 6.3 Å thick, with its lowest 50% of atoms held and Ru and Si outermost. In rev-vdW-DF2 it had the lowest surface energy of 8 endings of 5 low-index faces that aren't polar, each in its smallest cell, at chemical potentials midway between those of the film's equilibria with its two neighbouring solids. In rev-vdW-DF2's tests of this slab with Cl, CO and an adatom, a finer k-mesh than the energies' moved an energy of adsorption by up to 0.03 eV (1.5%), a wider cell (where the site was the same) by 0.02 eV (1.1%), and more held layers by 0.04 eV (2.2%), where the percentages are of those energies' mean size. The film is taken to be this form of the crystal, though it may grow in another, or be amorphous.", "method": "Plane-wave PAW DFT. rev-vdW-DF2 made the structures and vibrations, from starts that learned potentials proposed, and r²SCAN+rVV10, optB88-vdW and RPBE are single points on those structures. optB88-vdW is close kin to rev-vdW-DF2, so their agreement shows little, and RPBE has no dispersion, so it binds large fragments too weakly. A star marks what is adsorbed. Each fragment is alone in its cell on a clean face, where a film that grows is crowded and rough. Energies are electronic, with no zero-point energy unless they say so. The slab is Ru32Si32, with its lowest 32 atoms held, in a cell of 0.97 nm² by 25 Å, with a dipole correction. Its k-mesh is 2×2 shifted for structures and 3×3 for energies, which are extrapolated from a Gaussian smearing of 0.2 eV. Each energy had a search for lower electronic states. rev-vdW-DF2's also tested for a magnet, and the other methods have spin only where it found one. Free molecules and solids were relaxed in rev-vdW-DF2 too, in cells and meshes of their own, and each method has one cutoff for them and the slab. Atoms count as bonded within 1.22 times the sum of their covalent radii plus 0.1 Å, and hollows of different stacking aren't told apart. Wavenumbers are with the slab held still, so by the reduced mass the stretch of a bond to one of its atoms is too low, by up to about half where that atom is much the lighter.", "search": "The learned potential PET-MAD relaxed 112 starts, which were made by docking it at random sites. It then tried 96 changes to the lowest. Another learned potential relaxed 144 more starts. DFT relaxed 5 of the proposed structures.", "known_errors": ["Against 9 binding energies of H, O and small molecules on Ru, Rh and Ir, derived from measurements, the mean absolute error was 0.33 eV (29% of the mean size) in rev-vdW-DF2, 0.49 (43%) in r²SCAN+rVV10, 0.33 (29%) in optB88-vdW and 0.29 (25%) in RPBE. In rev-vdW-DF2, all of them were too strong. RPBE's error is mostly that of NH₃ and two alkanes, which it binds too weakly or not at all. In rev-vdW-DF2, 7 differences between them of over 0.2 eV (0.61 on average) were 25% off, and 100% had the right sign. So rev-vdW-DF2 missed our pass mark (0.2 eV and 25%, with differences under 50% off and 85% right in sign). Trends between faces are barely tested. No measured case had a halogen, a precursor or a large ligand, or was on Mo or a compound.", "A random 75 early fragments were searched again, about three times as hard and from another seed. In rev-vdW-DF2 that found a state over 0.1 eV lower (3% of a mean formation energy) in 6 of them, by at most 0.8 eV. The larger ones among them had had about 50 to 65 starts on PET-MAD, where later ones have 112."], "first_starts_that_became_something_else_on_PET-MAD": {"SiN(CH3)2* + Cl*": 2}, "formation_energy_eV": {"reaction": "2 CH4(g) + NH3(g) + SiH4(g) + HCl(g) → SiClN(CH3)2* + 5 H2(g)", "rev-vdW-DF2": -0.99, "r²SCAN+rVV10": -0.79, "optB88-vdW": -1.02, "RPBE": 0.7, "range": "1.72 eV, 197% of their mean size (0.23 eV without RPBE)", "signs": "differ, but only by RPBE's"}, "in_rev-vdW-DF2": {"bonded": "N to 1 Si; Si to 2 Ru and 2 Si", "bonds_to_the_slab_Å": {"N5–Si(s)": [2.03], "Si10–Ru(s)": [2.38, 2.38], "Si10–Si(s)": [2.59, 2.9]}, "own_bonds_Å": {"C1–N5": 1.48, "N5–C6": 1.48, "N5–Si10": 1.86, "Si10–Cl11": 2.09}, "bader_charge_e": 0.02, "bader_charges_e": {"C1": 0.28, "N5": -1.49, "C6": 0.28, "Si10": 1.53, "Cl11": -0.75}, "work_function_eV": {"clean": 5.14, "with_it": 4.49}, "d_band_centre_of_the_bonded_atoms_when_clean_eV": -1.33, "largest_move_of_a_slab_atom_Å": 0.47, "wavenumbers_cm-1": "59 74 96 137 159 193 211 217 241 263 328 374 463 543 549 883 1004 1069 1100 1140 1204 1377 1405 1416 1429 1436 1448 2922 2927 2995 2997 3024 3026", "poses_and_their_eV_above_it_on_the_structures_mesh": [["N to 1 Si; Si to 2 Ru and 2 Si", 0.0], ["N to 1 Ru; Si to 2 Ru and 1 Si", 0.35], ["Si to 1 Ru", 0.38]], "structure_Å": "C1 0.00 0.00 3.16; H2 -0.30 0.15 4.21; H3 0.18 0.98 2.70; H4 0.93 -0.59 3.12; N5 -1.08 -0.72 2.44; C6 -1.40 -1.97 3.16; H7 -1.64 -1.74 4.21; H8 -0.53 -2.65 3.12; H9 -2.26 -2.47 2.69; Si10 -2.52 0.30 1.83; Cl11 -3.43 0.95 3.60; Si(s) -0.73 -0.96 0.45; Si(s) -4.29 1.56 -0.08; Ru(s) -1.69 1.48 -0.06; Ru(s) -3.35 -0.87 -0.06"}, "run_times": ["a search for a fragment's poses with the learned potential PET-MAD (75 atoms): 468 s on 16 vCPUs (AMD EPYC).", "relaxations with a learned potential, and not DFT (75 atoms): 25 s on one shared H100.", "rev-vdW-DF2 relaxation of a slab, 6 runs (64 to 75 atoms): 22 to 265 s each on 16 vCPUs (AMD EPYC, Intel Xeon).", "rev-vdW-DF2 single point on a slab, with a search for lower electronic states, 3 runs (64 to 75 atoms): 13 to 221 s each on 16 vCPUs (AMD EPYC, Intel Xeon).", "r²SCAN+rVV10 single point on a slab, with a search for lower electronic states, 2 runs (64 to 75 atoms): 77 to 79 s each on 16 vCPUs (AMD EPYC).", "optB88-vdW single point on a slab, with a search for lower electronic states, 2 runs (64 to 75 atoms): 22 to 30 s each on 16 vCPUs (AMD EPYC).", "RPBE single point on a slab, with a search for lower electronic states, 2 runs (64 to 75 atoms): 19 to 36 s each on 16 vCPUs (AMD EPYC).", "rev-vdW-DF2 force constants of an adsorbate by finite differences in the DFT code, 2 runs (75 atoms): 324 to 1,155 s each on 16 vCPUs (Intel Xeon)."]}